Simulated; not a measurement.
{"formula": "TlBiTe2", "space_group": "R-3m", "property": "point defect", "of": {"defect": "Ni on Bi's site"}, "method": {"name": "r²SCAN+rVV10 supercell at one k-point, searched from several starting structures in PBEsol, corrected for its size, and set against HSE06's band edges", "program": "VASP 6.6.1, with our DFT code for the band edges and the permittivity, and pydefect 0.10.1 for the correction", "known_error": "Twenty-nine levels of Ti to Cu, nearly all in tetrahedral semiconductors, were 0.2 eV from measured ones on average, but both in gaps of over 3.5 eV were 0.8 too high; formation energies were 0.5 eV off for Schottky and Frenkel pairs, nearly all in halides, and a like calculation of neutral oxygen vacancies was 0.8 eV off."}, "notes": ["Charges from +3 to −3 were calculated, in a supercell of 48 atoms whose images lie 12.2 Å apart. There, at one mean-value k-point, away from Γ, VASP relaxed 36 defect structures with PBEsol, and then, with r²SCAN+rVV10, the best at each charge that the defect held. A relaxation stops, often at its first step in the second functional, once it is predicted to gain under 4 meV more in the first or 8 meV in the second, and that gain is counted. One that runs out of steps may have up to 50 meV left. The size correction (after Kumagai and Oba) uses a static permittivity of 65 to 114 by axis.", "Where Ni has a partly filled d or f shell, its levels are less sure, since r²SCAN misplaces such a shell.", "Only the nearest neighbours are listed, so longer bonds may be left out.", "The remaining notes are on the crystal's structure and ground state.", "Without spin–orbit coupling, the gap in r²SCAN+rVV10 of a compound of Pb, Bi or Po can be far wider than the real one, as it is in PbTe and Bi₂Te₃.", "With spin–orbit coupling a gap in r²SCAN+rVV10 is usually too narrow, so it needn't be nearer the real one than the gap without."], "caution": "Some of these results are doubtful; see the notes after them.", "structure": {"cell": {"a": 4.522, "c": 23.504}, "sites": [["Tl", "3a", 0, 0, 0], ["Bi", "3b", 0, 0, 0.5], ["Te", "6c", 0, 0, 0.242]], "relaxed_in": "r²SCAN+rVV10", "starting_structure": "a calculated one from the Materials Project"}, "values": {"host_band_gap_eV": 0.67, "stable_charges": [0, -1], "further_charges_may_be_stable": true, "transition_levels": [{"charges": "0/-1", "above_valence_band_eV": null, "below_conduction_band_eV": null}], "formation_energy_with_fermi_level_at_valence_band_top_eV": {"0": null, "-1": 1.21, "-2": 2.16, "-3": 2.99}, "formation_energy_with_fermi_level_in_mid_gap_eV": 0.88, "growth_for_these_energies": {"favours_the_defect": "most", "chemical_potentials_from_elements_at_0_K_eV": {"Ni": -0.15, "Bi": -0.39}, "in_equilibrium_with": ["solid Tl₉BiTe₆ from the Materials Project", "solid NiTe₂ from the Materials Project", "solid TlNi₂Te₃ (structure by analogy)"]}, "unpaired_electrons": {"-1": 2}}, "ground_state": {"method": "r²SCAN+rVV10", "program": "our DFT code", "energy_above_hull_meV_per_atom": 0, "magnetic_order": "none"}, "notes_on_the_results": {"notes": ["Aligned by the mean electrostatic potential, HSE06's valence-band top lies 0.10 eV below r²SCAN+rVV10's, and its conduction-band bottom 0.02 eV above r²SCAN+rVV10's, whose gap is 0.55 eV with the supercell's settings. Spin–orbit coupling is left out, and may narrow that gap by up to about 1 eV. Unless it is said below, a deep level stays put while those edges move, so its depth changes by that edge's shift.", "The level (0/−1) isn't given: a further hole may well be held like the one before it, but this method can't show how deeply. It isn't known whether the defect can turn positive.", "At a charge of −1, with two unpaired electrons and 76% of the atoms' spin on one Ni, it has 6 Te at 2.81 to 2.84 Å, where Bi had 6 Te at 3.15 Å.", "At a charge of −3 it or the atoms near it can rearrange, but the best such structure that was found misses being stable by 0.45 eV where it comes nearest: it has 3 Te at 2.49 Å, where Bi had 6 Te at 3.15 Å (of which 3 Te are now 4.48 to 4.60 Å away), and lies 1.9 Å off the site.", "These further numbers aren't settled. By r²SCAN+rVV10's own states, at +3, +2, +1, 0, −1, −2 and −3, (0/−1) lies 0.09 eV inside the valence band.", "These numbers aren't settled, and are only for information. With the Fermi level at the valence-band top, the formation energy came out at 1.21 eV or less at a charge of 0. A bound isn't a run's energy, but that of the next charge with a weakly bound carrier added.", "With the Fermi level at the valence-band top, the formation energy is 1.75 eV at a charge of +3, 1.61 eV at +2 and 1.45 eV at +1. By these runs those charges are never stable, and in a larger cell the defect may not keep them."]}, "run_times": {"this_property": ["Our DFT code, r²SCAN single point, 2 runs (4 atoms): 7 s (64 k-points) and 10 s (256 k-points) on 4 vCPUs (AMD EPYC).", "Our DFT code, r²SCAN single point with band energies, 3 runs (4 atoms, 196 k-points): from 5 s (bands at 11 k-points) to 15 s (bands at 98 k-points) on 4 vCPUs (AMD EPYC), summing to 27 s.", "Our DFT code, HSE06 single point with band energies (4 atoms, 108 k-points, bands at 2 k-points): 33 s on 16 vCPUs (AMD EPYC).", "Our DFT code, r²SCAN single point with band energies (4 atoms, 196 k-points, bands at 4 k-points): 8 s on 4 vCPUs (Intel Xeon 6975P-C).", "Our DFT code, r²SCAN DFPT Γ-point phonons, permittivity and Born charges with their ground state (4 atoms, 256 k-points, further k-points of its own for the field's response): 3.3 min on 4 vCPUs (Intel Xeon Platinum 8175M).", "pydefect, finite-size charge corrections, 39 runs: 2 to 4 s each on 4 vCPUs, summing to 95 s.", "Its runs, timed or not, include those on the perfect crystal, and any on an element, but not those behind its hull of competing phases."]}}